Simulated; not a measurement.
{"formula": "Sr4CaCr2O6S2", "space_group": "P-4m2", "property": "magnetic ordering temperature, exchange couplings and magnons", "method": {"name": "r²SCAN fit to collinear orders' energies, with a classical Monte Carlo", "program": "The DFT code and UppASD 6.0.2", "known_error": "On insulators in our tests, it came within a quarter of the measured ordering temperature for 8 of 17, and was mostly too high."}, "notes": ["These values belong to the calculated collinear order, which may well not be the real one, and another order would have others.", "The couplings are from the energies of collinear orders, with the relaxed crystal held. 12 runs were made, in cells of up to 30 atoms. The k-meshes have 16 to 32 points.", "The Curie–Weiss temperature is much rougher than an ordering temperature, and can have the wrong sign where couplings compete.", "A coupling's neighbours are the number of such pairs that an atom of its first site has, on average.", "With the same couplings, quantum spins S would have mean-field and Curie–Weiss temperatures (S + 1)/S times as large as these classical ones.", "For Cr, Mn, Fe and Ni, r²SCAN's couplings are about 1.2 to 2.2 times too strong (judging by Alaei et al., arXiv:2504.15764). Classical spins order too low, which partly hides that in the temperature.", "The remaining notes are on the crystal's structure and ground state.", "r²SCAN can choose the wrong magnetic order, or give one to a crystal that really has none."], "caution": "Some of these results are doubtful; see the notes after them.", "values": {"neel_temperature_K": 20, "mean_field_temperature_K": 55, "curie_weiss_temperature_K": -80, "model_keeps_the_order": true, "magnon_bandwidth_meV": 9.8, "fastest_magnon_speed_km_per_s": 3.8, "mean_spins_with_what_they_induce_μB": {"Cr": 3.0}, "chief_couplings": [{"pair": "Cr–Cr", "distance_Å": 3.91, "neighbours": 2, "spins": "opposed", "J_meV": -4.38}, {"pair": "Cr–Cr", "distance_Å": 3.91, "neighbours": 2, "spins": "opposed", "J_meV": -3.99}, {"pair": "Cr–Cr", "distance_Å": 5.53, "neighbours": 4, "spins": "parallel", "J_meV": -0.66}, {"pair": "Cr–Cr", "distance_Å": 6.57, "neighbours": 4, "spins": "half opposed", "J_meV": -0.3}]}, "structure": {"cell": {"a": 3.913, "c": 16.397}, "sites": [["Sr", "2g", 0, 0.5, 0.2062], ["Sr", "2g", 0, 0.5, 0.4179], ["Ca", "1a", 0, 0, 0], ["Cr", "2g", 0, 0.5, 0.6817], ["O", "2e", 0, 0, 0.3034], ["O", "2f", 0.5, 0.5, 0.3036], ["O", "2g", 0, 0.5, 0.5671], ["S", "2g", 0, 0.5, 0.8857]], "relaxed_in": "r²SCAN", "starting_structure": "a calculated one from the Materials Project"}, "ground_state": {"method": "r²SCAN", "program": "dft", "energy_above_hull_meV_per_atom": 80, "magnetic_order": "antiferromagnetic"}, "notes_on_the_results": {"notes": ["They are fitted to E = −Σ J e·e over pairs of unit vectors, so a positive J favours parallel spins. There are 5 couplings, out to 10.8 Å, which take in those of longer bonds. Of the couplings, 1 is too small to tell from none, and taken as none. The fit has no separate term for 2 bonds within that reach, the shortest at 7.83 Å, so their couplings are either missing or taken in by others. The fit misses the energies by 0.01 meV per spin, where those energies span 17 meV per spin.", "All of one atom's couplings add up to: Cr +14.1 meV. In such a sum each counts as positive where it favours this order. In the model, parallel spins lie 17 meV per spin above this order, with the structure held.", "In the model this order is stable against every small turn, so no spiral, canting or other order lies lower.", "In one direction its order has next to no stiffness, since its layers or chains are hardly coupled or since couplings cancel, and a lone layer or chain of such spins never quite orders. So the Monte Carlo's figure is only an estimate: the temperature at which the order spreads across the finite sample that was simulated, or across one of its layers. Whether and where the real crystal orders would depend on its anisotropy and on quantum fluctuations, which are left out.", "The magnons are from linear spin-wave theory without anisotropy. The long waves' speed in the slowest direction couldn't be settled.", "The remaining notes are on the crystal's structure and ground state.", "Without a U, the gap in r²SCAN of a compound with moments on an open d shell can be several times too narrow."]}, "run_times": {"this_property": ["r²SCAN single point, 11 runs (spin-polarised): from 18 s (15 atoms, 32 k-points) to 45 s (30 atoms, 16 k-points) on 4 vCPUs (AMD EPYC), summing to 6.1 min.", "r²SCAN single point (30 atoms, 16 k-points, spin-polarised): 13 s on 16 vCPUs (AMD EPYC).", "UppASD, classical Heisenberg Monte Carlo temperature scan with the model's ground state and spin waves (4 spins and 24 couplings per cell, supercells of some thousands of spins): 37 s on 16 vCPUs (AMD EPYC).", "Together these used 38 vCPU-minutes."]}}